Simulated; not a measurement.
{"formula": "Dy5Ge3B", "space_group": "P6_3/mcm", "property": "plasma frequency and Fermi velocity", "method": {"name": "r²SCAN", "program": "Our DFT code and BoltzTraP2 26.3.1", "known_error": "In our tests on 28 metals, its plasma frequencies missed the measured ones by 13% in the median and were mostly too high, most of all in the magnets Fe and FeSn, at 1.7 and 2.6 times the measured."}, "notes": ["BoltzTraP2 interpolated the bands from 5520 irreducible k-points. The sums over the Fermi surface are at 300 K, without spin–orbit coupling. The plasma frequency is Drude's, unscreened. All electrons are taken to have one mean free path λ, which isn't calculated. Correlations that make electrons heavier are left out.", "The remaining notes are on the crystal's structure and ground state.", "Dy is calculated as trivalent, with its 4f electrons held in the core, so their moment and levels are left out. Its PAW file is pslibrary's, regenerated with an added f projector that was set by agreement with VASP."], "values": {"plasma_frequency_eV": 2.21, "rms_fermi_velocity_1e5_m_per_s": 2.4, "resistivity_times_mean_free_path_1e-16_ohm_m2": 26.0, "lowest_plasma_frequency_eV": 1.65, "highest_plasma_frequency_eV": 3.03, "resistivity_times_mean_free_path_along_best_axis_1e-16_ohm_m2": 13.8, "resistivity_times_mean_free_path_along_worst_axis_1e-16_ohm_m2": 46.5}, "structure": {"cell": {"a": 8.559, "c": 6.409}, "sites": [["Dy", "4d", "1/3", "2/3", 0], ["Dy", "6g", 0.2366, 0, 0.25], ["Ge", "6g", 0.5992, 0, 0.25], ["B", "2b", 0, 0, 0]], "relaxed_in": "r²SCAN", "starting_structure": "a calculated one from the Materials Project"}, "ground_state": {"method": "r²SCAN", "program": "our DFT code", "energy_above_hull_meV_per_atom": 152, "magnetic_order_without_4f_moments": "none"}, "notes_on_the_results": {"notes": ["The plasma frequency is 1.65 eV in the ab plane and 3.03 along c, with a root mean square of 2.21. On their own k-mesh, these sums have 0.73 states per eV and atom at the Fermi level.", "The resistivity times λ is 46.5 × 10⁻¹⁶ Ω m² in the ab plane and 13.8 along c, with a harmonic mean of 26.0."]}, "run_times": {"this_property": ["Our DFT code, r²SCAN single point with band energies, 17 runs (18 atoms, 150 k-points): from 13 s (bands at 35 k-points) to 1.7 min (bands at 1,380 k-points) on 16 vCPUs, summing to 15 min.", "BoltzTraP2, band interpolation and Boltzmann transport, 6 runs (18 atoms, 9 bands): from 3 s (35 irreducible k-points) to 42 s (2,112 irreducible k-points) on 4 vCPUs (Intel Xeon), summing to 63 s.", "BoltzTraP2, band interpolation and Boltzmann transport (18 atoms, 9 bands, 5,520 irreducible k-points): 2.7 min on 32 vCPUs (AMD EPYC).", "Together these used 5.6 vCPU-hours."]}}